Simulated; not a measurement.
{"formula": "HgCdTeSe", "space_group": "R3m", "property": "point defect", "of": {"defect": "La on Hg's site"}, "method": {"name": "r²SCAN+rVV10 supercell at one k-point, searched from several starting structures in PBEsol, corrected for its size, and set against HSE06's band edges", "program": "VASP 6.6.1, with our DFT code for the band edges and the permittivity, and pydefect 0.10.1 for the correction", "known_error": "Twenty donors' levels were 0.15 eV from measured ones on average, but the seven deeper than 0.1 eV were 0.4 off and the worst 1.4; formation energies were 0.5 eV off for Schottky and Frenkel pairs, nearly all in halides, and a like calculation of neutral oxygen vacancies was 0.8 eV off; those tests had no host whose gap r²SCAN closes."}, "caution": "Some of these results are doubtful; see the notes after them.", "structure": {"cell": {"a": 4.474, "c": 21.856}, "sites": [["Hg", "3a", 0, 0, 0], ["Cd", "3a", 0, 0, 0.4892], ["Te", "3a", 0, 0, 0.6189], ["Se", "3a", 0, 0, 0.122]], "relaxed_in": "r²SCAN+rVV10", "starting_structure": "a calculated one from the Alexandria database"}, "values": {"host_band_gap_eV": 0.4, "stable_charges": [1, 0], "transition_levels": [{"charges": "+1/0", "above_valence_band_eV": 0.4, "below_conduction_band_eV": 0.0, "kind": "shallow donor"}], "formation_energy_with_fermi_level_at_valence_band_top_eV": {"+1": 1.11, "0": 1.51}, "formation_energy_with_fermi_level_in_mid_gap_eV": 1.31, "growth_for_these_energies": {"favours_the_defect": "most", "chemical_potentials_from_elements_at_0_K_eV": {"La": -4.78, "Hg": 0.0}, "in_equilibrium_with": ["the phases into which the crystal would decompose, in its place", "elemental Hg", "solid CdSe from the Materials Project", "solid HgTe from the Materials Project", "solid CdTe from the Materials Project", "solid La₂Se₃ (structure by analogy)"]}}, "ground_state": {"method": "r²SCAN+rVV10", "program": "our DFT code", "energy_above_hull_meV_per_atom": 41, "magnetic_order": "none"}, "notes_on_the_results": {"notes": ["Charges from +1 to −1 were calculated, in a supercell of 48 atoms whose images lie 11.8 Å apart. There, at one mean-value k-point, away from Γ, VASP relaxed 13 defect structures with PBEsol, and then, with r²SCAN+rVV10, the best at each charge that the defect held. A relaxation stops, often at its first step in the second functional, once it is predicted to gain under 4 meV more in the first or 8 meV in the second, and that gain is counted. One that runs out of steps may have up to 50 meV left. The size correction (after Kumagai and Oba) uses a static permittivity of 13.4 to 15.1 by axis, from our DFT code's perturbation theory with r²SCAN. That functional gives this crystal next to no gap, so the permittivity is a rough one, from a coarse k-mesh that avoids the points of high symmetry.", "Aligned by the mean electrostatic potential, HSE06's valence-band top lies 0.19 eV below r²SCAN+rVV10's, and its conduction-band bottom 0.21 eV above r²SCAN+rVV10's, whose gap is 0.00 eV with the supercell's settings. Since its bands meet or nearly do, r²SCAN+rVV10's edges needn't be the same states as HSE06's, so whatever rests on them is rough. Spin–orbit coupling is left out, and may narrow that gap by up to a few tenths of an eV. Unless it is said below, a deep level stays put while those edges move, so its depth changes by that edge's shift.", "The level (+1/0) is shallow: no deeper state of its electron was found by a search that began in PBEsol, and a hydrogen-like model with a calculated band mass of 0.064 free-electron masses binds it by under 0.01 eV.", "At a charge of +1, it has 3 Se at 2.93 to 3.04 Å, 3 Te at 3.16 to 3.28 Å, 1 Cd at 3.26 Å and 2 Hg at 3.38 Å, where Hg had 1 Se at 2.67 Å and 3 Te at 2.79 Å (of which 1 Te is now 4.84 Å away), and lies 2.6 Å off the site, and 2 Hg atoms have moved 0.9 Å off their sites.", "These energies put the crystal 41 meV per atom above its competing phases of other formulas, so it is taken as level with them, which narrows the chemical potentials' range or fixes them.", "Where La has a partly filled d or f shell, its levels are less sure, since r²SCAN misplaces such a shell. At a charge of −1 the extra electrons spread widely from each of the search's usual starting structures that settled in PBEsol, whose conduction band lies too low. So four distorted starting structures were relaxed again at a k-point where that band lies 0.53 eV higher. The lowest structure that kept those electrons localised was relaxed in r²SCAN+rVV10 at the usual k-point, and kept them there too.", "With the Fermi level at the valence-band top, the formation energy is 3.09 eV at a charge of −1. By these runs that charge is never stable, and in a larger cell the defect may not keep it.", "At a charge of +1 it has moved so far that it is really an interstitial beside a vacancy. With so narrow a gap in r²SCAN the bands are far from parabolic, so the band mass is rough, and so is a shallow level's depth. Only the nearest neighbours are listed, so longer bonds may be left out.", "The remaining notes are on the crystal's structure and ground state.", "The ground state's bands, in r²SCAN+rVV10, touch or overlap only slightly, and that functional can close a real gap."]}, "run_times": {"this_property": ["Our DFT code, r²SCAN single point, 2 runs (4 atoms): 7 s (108 k-points) and 29 s (1,728 k-points) on 4 vCPUs (AMD EPYC).", "Our DFT code, r²SCAN single point with band energies, 2 runs (4 atoms, 392 k-points): 11 s (bands at 3 k-points) and 26 s (bands at 180 k-points) on 4 vCPUs (AMD EPYC).", "Our DFT code, r²SCAN single point with band energies (4 atoms, 392 k-points, bands at 663 k-points): 16 s on 16 vCPUs (AMD EPYC).", "Our DFT code, HSE06 single point (4 atoms, 108 k-points): 21 s on 16 vCPUs (AMD EPYC).", "Our DFT code, HSE06 single point with band energies (4 atoms, 108 k-points, bands at 3 k-points): 17 s on 16 vCPUs (Intel Xeon 6975P-C).", "Our DFT code, r²SCAN single point with band energies (4 atoms, 196 k-points, bands at 4 k-points): 5 s on 4 vCPUs (Intel Xeon 6975P-C).", "Our DFT code, r²SCAN DFPT permittivity and Born charges with their ground state (4 atoms, 64 k-points): 6.3 min on 4 vCPUs (Intel Xeon Platinum 8124M).", "Our DFT code, r²SCAN DFPT Γ-point phonons with their ground state (4 atoms, 64 k-points): 31 s on one H100 GPU.", "pydefect, finite-size charge corrections, 13 runs: 1 to 4 s each on 4 vCPUs (AMD EPYC), summing to 36 s.", "Its runs, timed or not, include those on the perfect crystal, and any on an element, but not those behind its hull of competing phases."]}}